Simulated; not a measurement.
{"formula": "CaWON2", "space_group": "P1", "property": "refractive index and optical absorption", "method": {"name": "r²SCAN by independent particles, moved to HSE06's gap, without excitons, local fields, phonons or spin–orbit coupling", "program": "dft", "known_error": "In our tests on 54 crystals with direct gaps over 1.2 eV, it missed the refractive index measured below the gap by 3% on average, while Abbe numbers were about a quarter too high, and absorption near the edge was often only half the measured."}, "notes": ["If p, d or f levels of W form a band edge, spin–orbit coupling mixes them, which can brighten a weak or forbidden transition, though not one that parity forbids.", "The onsets share the error of HSE06's gap. In our tests on 25 oxides of early transition metals to which it gave 2 to 4 eV, HSE06 missed the measured gap, mostly an edge of absorption, by 0.4 eV on average, and was usually too wide.", "Coordinates of k are in the reciprocal axes of the conventional cell.", "The remaining notes are on the crystal's structure and ground state.", "The gap in r²SCAN is typically 20 to 30% too narrow, by our tests."], "structure": {"cell": {"a": 5.335, "b": 5.398, "c": 6.009, "alpha": 63.39, "beta": 89.03, "gamma": 60.72}, "sites": [["Ca", "1a", 0, 0, 0], ["Ca", "1a", 0.2832, 0.4513, 0.8301], ["W", "1a", 0.5112, 0.0178, 0.4798], ["W", "1a", 0.7802, 0.4675, 0.3488], ["O", "1a", 0.2416, 0.9434, 0.6586], ["O", "1a", 0.6836, 0.2477, 0.198], ["N", "1a", 0.0981, 0.45, 0.2073], ["N", "1a", 0.472, 0.8827, 0.1623], ["N", "1a", 0.6311, 0.1763, 0.6361], ["N", "1a", 0.829, 0.5703, 0.623]], "relaxed_in": "r²SCAN", "starting_structure": "a calculated one from the Open Quantum Materials Database"}, "values": {"refractive_index_at_long_wavelengths": 2.46, "electronic_permittivity": 6.07, "refractive_index_at_589_nm": 2.59, "refractive_index_at_589_nm_by_polarisation": {"perpendicular to the ab plane": 2.31, "at 14° from a": 2.6, "at 44° from b": 2.82}, "birefringence_at_long_wavelengths": 0.421, "birefringence_at_589_nm": 0.511, "abbe_number": 16, "onset_of_direct_absorption_at_1_per_μm_eV": 3.8, "onset_above_band_gap_eV": 0.26, "onset_of_direct_absorption_at_10_per_μm_eV": 3.88, "direct_absorption_at_589_nm_per_μm": 0, "efficiency_of_an_ideal_solar_cell_0.5_μm_thick_by_direct_absorption_percent": 0.3}, "ground_state": {"method": "r²SCAN", "program": "dft", "energy_above_hull_meV_per_atom": 44, "magnetic_order": "none"}, "notes_on_the_results": {"notes": ["Every transition is moved up by 0.82 eV, which makes the least direct gap 3.76 eV, as in HSE06. The band gap in HSE06 is 3.54 eV, and without phonons nothing is absorbed between the two.", "The transition across r²SCAN's least direct gap, at a point near k = (−0.13, 0.42, 0.14), is weak: its Kane energy 2|p|²/m is 0.13 eV, as a mean over polarisations. The first transition at that point whose mean Kane energy is 1 eV or more lies 1.88 eV higher.", "The polarisations' onsets lie close together: their spread, from where one reaches 1 per μm to where all do, is 0.06 eV.", "Up to 11 eV, the mean ε₂, smoothed by 0.1 eV, has peaks of 8.7 at 4.7 eV, 7.2 at 5.3 eV and 6.3 at 8.4 eV."]}, "run_times": {"this_property": ["HSE06 single point with band energies (10 atoms, 100 k-points, bands at 9 k-points): 14 s on 16 vCPUs (AMD EPYC).", "r²SCAN single point with independent-particle optics (10 atoms, 150 k-points, 90 bands, k·p interpolation between the k-points): 76 s on 4 vCPUs (Intel Xeon).", "r²SCAN single point with independent-particle optics (10 atoms, 150 k-points, 1 k-point for the optics, 36 empty bands): 33 s on 4 vCPUs (Intel Xeon).", "Together these used 11 vCPU-minutes."]}}